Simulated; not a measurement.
{"formula": "Hf2ZrFe3", "space_group": "P4/mmm", "property": "altermagnetism and spin splitting", "method": {"name": "r²SCAN", "program": "dft", "known_error": "Its classing of a given order agreed with a second analysis for all 137 antiferromagnets in our tests, so it is as sure as the calculated order and structure."}, "notes": ["In the calculated order, spins are opposed in all of the Fe1–Fe2 pairs at 3.11 Å and in none of the Fe1–Fe1 pairs at 3.16 Å. An element's sites are numbered as they come in the structure. The real crystal's pattern can be another.", "The values leave out spin–orbit coupling.", "The remaining notes are on the crystal's structure and ground state.", "r²SCAN puts the magnetic metals Cr, Fe and Co too low in energy beside many of their compounds, so one that has been made can seem unstable, most of all where that element is among its competing phases.", "r²SCAN can give a metal moments that are too large, or that the real one lacks, and can choose the wrong order."], "values": {"is_altermagnet": false, "largest_spin_moment_within_a_sphere_μB": 1.18}, "structure": {"cell": {"a": 3.163, "c": 9.374}, "sites": [["Hf", "2g", 0, 0, 0.3344], ["Zr", "1a", 0, 0, 0], ["Fe", "1d", 0.5, 0.5, 0.5], ["Fe", "2h", 0.5, 0.5, 0.1687]], "relaxed_in": "r²SCAN", "starting_structure": "a calculated one from the Alexandria database"}, "ground_state": {"method": "r²SCAN", "program": "dft", "energy_above_hull_meV_per_atom": 106, "magnetic_order": "antiferromagnetic"}, "notes_on_the_results": {"notes": ["It isn't an altermagnet, since a translation takes one spin's atoms to the other's, which makes the two spins' bands the same at every k-point. None of the orders that were searched is one."]}}